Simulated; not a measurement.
{"formula": "RhPd2Pt6", "space_group": "C2/m", "property": "plasma frequency and Fermi velocity", "method": {"name": "r²SCAN", "program": "The DFT code and BoltzTraP2 26.3.1", "known_error": "In our tests on 28 metals, its plasma frequencies missed the measured ones by 13% in the median and were mostly too high, most of all in the magnets Fe and FeSn, at 1.7 and 2.6 times the measured."}, "notes": ["The sums over the Fermi surface are at 300 K, without spin–orbit coupling. The plasma frequency is Drude's, unscreened. All electrons are taken to have one mean free path λ, which isn't calculated. Correlations that make electrons heavier are left out."], "caution": "Some of these results are doubtful; see the notes after them.", "values": {"plasma_frequency_eV": 7.02, "rms_fermi_velocity_1e5_m_per_s": 4.98, "resistivity_times_mean_free_path_1e-16_ohm_m2": 5.53, "lowest_plasma_frequency_eV": 6.54, "highest_plasma_frequency_eV": 7.33, "resistivity_times_mean_free_path_along_best_axis_1e-16_ohm_m2": 5.02, "resistivity_times_mean_free_path_along_worst_axis_1e-16_ohm_m2": 6.36}, "structure": {"cell": {"a": 7.199, "b": 4.734, "c": 8.194, "beta": 101.23}, "sites": [["Rh", "2a", 0, 0, 0], ["Pd", "4i", 0.334, 0, 0.556], ["Pt", "4i", 0.0034, 0, 0.6682], ["Pt", "4i", 0.3281, 0, 0.221], ["Pt", "4i", 0.3355, 0, 0.8898]], "relaxed_in": "r²SCAN", "starting_structure": "a calculated one from the Alexandria database"}, "ground_state": {"method": "r²SCAN", "program": "dft", "energy_above_hull_meV_per_atom": 51, "magnetic_order": "none"}, "notes_on_the_results": {"notes": ["The plasma frequency is 7.33 eV along [101], 7.16 at 6° from [10−1] and 6.54 along b, with a root mean square of 7.02. On their own k-mesh, these sums have 1.16 states per eV and atom at the Fermi level.", "The resistivity times λ is 5.02 × 10⁻¹⁶ Ω m² at 11° from [101], 5.36 at 3° from [10−1] and 6.36 along b, with a harmonic mean of 5.53.", "These figures aren't quite converged: between the two densest k-meshes that were used, the lowest, the middle and the highest plasma frequency differ by 0.48, 0.34 and 0.30 eV, and their root mean square by 5%.", "A check of the slopes at some points suggests that the interpolation makes the plasma frequency about 4% too low."]}, "run_times": {"this_property": ["r²SCAN single point with band energies, 22 runs (9 atoms, 324 k-points): from 12 s (bands at 158 k-points) to 36 s (bands at 758 k-points) on 16 vCPUs, summing to 8.6 min.", "BoltzTraP2, band interpolation and Boltzmann transport, 4 runs (9 atoms): from 4 s (9 bands, 158 irreducible k-points) to 61 s (10 bands, 3,031 irreducible k-points) on 4 vCPUs (AMD EPYC), summing to 86 s.", "BoltzTraP2, band interpolation and Boltzmann transport (9 atoms, 10 bands, 8,998 irreducible k-points): 3.6 min on 32 vCPUs (AMD EPYC).", "Together these used 4.3 vCPU-hours."]}}